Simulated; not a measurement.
{"formula": "Ag(NH3)I", "space_group": "P2_1/m", "property": "effective masses", "method": {"name": "r²SCAN+rVV10 without spin–orbit coupling or phonons, as the bare bands' conductivity masses, averaged over each edge's carriers at 300 K", "program": "The DFT code and BoltzTraP2 26.3.1", "known_error": "In our tests against HSE06 with spin–orbit coupling, r²SCAN's mean masses were 8% off for the electrons of 12 semiconductors and 13% off for the holes of nine, which were mostly too light."}, "notes": ["A carrier's mass is the harmonic mean over directions.", "The distance to the next band is the least at one k-point, among the states within 0.1 eV of the edge.", "Spin–orbit coupling on its heavy atoms can change the masses markedly.", "Coordinates of k are in the reciprocal axes of the conventional cell.", "The remaining notes are on the crystal's structure and ground state.", "r²SCAN+rVV10 puts Cu's and Ag's filled d levels too high, so such a compound's gap is typically 0.6 to 1.1 eV too narrow, and can close."], "structure": {"cell": {"a": 4.457, "b": 5.964, "c": 6.996, "beta": 96.27}, "sites": [["Ag", "2e", 0.1332, 0.25, 0.0219], ["N", "2e", 0.9677, 0.25, 0.3106], ["H", "2e", 0.1406, 0.25, 0.4185], ["H", "4f", 0.1627, 0.6128, 0.6722], ["I", "2e", 0.5515, 0.25, 0.7656]], "relaxed_in": "r²SCAN+rVV10", "starting_structure": "a calculated one, made by putting other elements into a structure from the Materials Project or the Crystallography Open Database and relaxing it with the learned potential PET-OMat"}, "values": {"electron_mass_mₑ": 0.32, "electron_masses_by_direction_mₑ": {"at 24° from a": 0.23, "at 4° from [101]": 0.31, "along b": 0.54}, "electron_density_of_states_mass_mₑ": 0.33, "effective_density_of_conduction_states_at_300_K_per_cm3": 4.8e+18, "conduction_bottom_at": "Γ", "distance_to_the_next_conduction_band_eV": 1.41, "hole_mass_mₑ": 1.5, "hole_masses_by_direction_mₑ": {"at 4° from the normal to the bc plane": 0.87, "at 4° from c": 2.3, "along b": 2.3}, "hole_density_of_states_mass_mₑ": 4.2, "effective_density_of_valence_states_at_300_K_per_cm3": 2.2e+20, "valence_top_at": "near k = (0.07, 0.33, −0.17)", "distance_to_the_next_valence_band_eV": 0.0}, "ground_state": {"method": "r²SCAN+rVV10", "program": "dft", "energy_above_hull_meV_per_atom": 41, "magnetic_order": "none"}, "run_times": {"this_property": ["r²SCAN+rVV10 single point with band energies, 5 runs (12 atoms, 54 k-points): from 7 s (bands at 93 k-points) to 9 s (bands at 320 k-points) on 16 vCPUs (Intel Xeon), summing to 41 s.", "r²SCAN+rVV10 single point with band energies (12 atoms, 54 k-points, bands at 1 k-point): 8 s on 4 vCPUs (Intel Xeon).", "BoltzTraP2, band interpolation and Boltzmann transport (12 atoms, 3 bands, 597 irreducible k-points): 6 s on 4 vCPUs (Intel Xeon).", "Together these used 12 vCPU-minutes."]}}